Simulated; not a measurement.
{"formula": "ZnO", "space_group": "P6_3mc", "property": "surface energy and band edges", "of": {"face": "(1 0 -1 1)", "terminations": ["Zn, with O (out of ZnO) at 0.51 Å, O at 0.73 Å and Zn at 1.57 Å beneath it as cut", "O, with Zn (out of ZnO) at 0.51 Å, Zn at 0.73 Å and O at 1.57 Å beneath it as cut"]}, "method": {"name": "r²SCAN on a slab", "program": "dft"}, "notes": ["The cut isn't flat, but goes round some atoms.", "The cut breaks 14.3 Zn–O (1.97 to 1.98 Å) bonds per nm², for the two new faces together.", "The slab's two sides differ, so its energy and stress are their means, and any pair of numbers is in the order of the terminations.", "The slab is bare and stoichiometric. A learned potential (PET-OMat) chose its cut.", "The remaining notes are on the crystal's structure and ground state.", "A crystal with this formula and space group has been made, but this one began from another, predicted structure, and needn't have the same arrangement of atoms.", "The gap of an oxide of Zn, Cd, In or tetravalent Sn in r²SCAN is often half the real one."], "caution": "Some of these results are doubtful; see the notes after them.", "values": {"mean_surface_energy_J_per_m2": null, "ionisation_energy_eV": null, "electron_affinity_eV": null}, "structure": {"cell": {"a": 3.226, "c": 10.473}, "sites": [["Zn", "2a", 0, 0, 0], ["Zn", "2b", "1/3", "2/3", 0.2502], ["O", "2a", 0, 0, 0.1887], ["O", "2b", "1/3", "2/3", 0.4385]], "relaxed_in": "r²SCAN", "starting_structure": "a calculated one from the Open Quantum Materials Database", "slab": {"atoms": 48, "thickness_A": 16.2, "surface_cell": {"a": 3.23, "b": 10.96, "gamma": 81.5}}}, "ground_state": {"method": "r²SCAN", "program": "dft", "energy_above_hull_meV_per_atom": 0, "magnetic_order": "none"}, "notes_on_the_results": {"notes": ["As cut, the slab has an electric field inside, from a polar cut or from charge that passes between its sides, and it wasn't relaxed. Another termination of this face needn't have one. Such a field tilts a slab's levels, and makes its energy depend on its thickness. So its figures are unreliable, and none is given as a value."], "on_the_method": {"known_error": "None applies, since it gives no value."}}, "run_times": {"this_property": ["The learned potential PET-OMat, first guess at the structure, which DFT may not use (8 atoms): 12 s on 4 vCPUs (Intel Xeon).", "The learned potential PET-OMat, screening and relaxations of candidate slabs, 4 runs (at most 128 atoms): from 67 s (1 face) to 8.7 min (14 faces) on 16 vCPUs, summing to 13 min.", "r²SCAN relaxation in a fixed cell, 6 runs (cell with vacuum): from 19 s (32 atoms, 10 k-points, 5 steps) to 59 s (120 atoms, 4 k-points, 4 steps) on 16 vCPUs (AMD EPYC), summing to 3.6 min.", "r²SCAN single point, 10 runs: from 11 s (8 atoms, 126 k-points) to 2.1 min (8 atoms, 2,125 k-points) on 4 vCPUs (AMD EPYC), summing to 6.7 min.", "r²SCAN single point, 10 runs: from 28 s (48 atoms, 14 k-points, cell with vacuum) to 5.3 min (96 atoms, 45 k-points, cell with vacuum) on 16 vCPUs (AMD EPYC), summing to 14 min.", "r²SCAN single point with band energies, 3 runs (cell with vacuum): from 59 s (48 atoms, 27 k-points, bands at 23 k-points) to 2.4 min (120 atoms, 6 k-points, bands at 14 k-points) on 16 vCPUs (AMD EPYC), summing to 5.1 min.", "r²SCAN single point with band energies, 2 runs (8 atoms, bands at 1 k-point): 6 s (98 k-points) and 7 s (243 k-points) on 4 vCPUs (AMD EPYC).", "HSE06 single point (8 atoms, 243 k-points): 17 s on 16 vCPUs (AMD EPYC).", "HSE06 single point, 2 runs (cell with vacuum): 5.1 min (32 atoms, 10 k-points) and 11 min (56 atoms, 6 k-points) on 16 vCPUs (AMD EPYC).", "HSE06 single point (80 atoms, 4 k-points, cell with vacuum): 46 min on 32 vCPUs (AMD EPYC).", "Together these used 39 vCPU-hours.", "These runs were for 5 cuts of its faces together."]}}